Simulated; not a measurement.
{"material": "rutile TiO₂ with 1 Be for Ti and 2 interstitial H in 16 formula units, in the lowest arrangement found, stress-free", "wanted": "its permittivity, soft modes and gap, as a capacitor's dielectric", "series": ["rutile TiO₂ with 1 Be for Ti in 16 formula units, made neutral, in the lowest arrangement found, stress-free: what makes it neutral changes", "rutile TiO₂ with 1 M for Ti and 2 interstitial H in 16 formula units, in the lowest arrangement found, stress-free: M changes", "rutile TiO₂ with n times 1 Be for Ti and 2 interstitial H, in the lowest arrangement found, stress-free: the share changes"], "method": "Plane-wave PAW DFT in VASP 6.6.1 (a patched build, r10), at 0 K and without spin, in a neutral periodic cell, Ti₁₅BeH₂O₃₂. It has a cutoff of 600 eV, mostly the GW potentials, a correction for Pulay stress, and 8 k-points, moved a quarter of a step off Γ. The learned potential PET-MAD relaxed all 294 distinct arrangements of the added and missing atoms. It then searched for distortions from 222 shaken starts, and PBEsol relaxed its lowest 6 minima and went on from the lowest. The arrangements had two searches, of which the second and longer favoured symmetric ones, and replaced the first only if PBEsol put it 3 meV per formula unit lower. Each functional relaxed the atoms and the lattice itself, and went on downhill wherever a vibration at Γ was unstable, alone or with a strain, whose stiffness was taken from the learned potential. So only distortions with this cell's period were tried. Force constants are by central differences: along all 147 directions in PBEsol, and along the soft and polar ones (20 in r²SCAN+rVV10 and 22 in the LDA) in the others, with PBEsol's between the rest. Optical permittivities and Born charges are by perturbation theory, which VASP doesn't have for meta-GGAs. So each permittivity that is labelled r²SCAN+rVV10 has that functional's structure and forces, but PBEsol's optical part and Born charges on that structure. For fields of 1 MV/cm, the atoms are relaxed at fixed strain under the field's forces on their zero-field Born charges, with the symmetry that the field leaves. Gaps are on a finer mesh through Γ. A hybrid's is for the r²SCAN+rVV10 structure, as PBEsol's gap there plus the hybrid's change from it on a coarse mesh. The dielectric-dependent hybrid is PBE0 with its share of exact exchange set to 1 over PBEsol's mean optical permittivity there.", "definitions": "Permittivities are relative and at fixed strain, for one domain with classical ions at 0 K, and have no part from moving walls, hopping defects or carriers. a, b and c are the conventional axes of the ideal rutile structure, as this cell deforms them. Where it shears them, values along a, b and c are along the three perpendicular directions that lie nearest to them. A mean is a third of the trace. A numerical range is for every force constant being 0.1 eV/Å² stiffer or softer, and a permittivity is given as over a value where a direction that carries a dipole is too flat to resolve. The permittivity between two fields is the change in electric displacement over the change in field, each applied to the relaxed cell. An axis's soft mode is the lowest transverse vibration that gives at least a tenth of the ions' permittivity along it, or else the one that gives most. Where several give about a tenth, a slight change in the forces can change which that is. A negative frequency is an imaginary one. A polar distortion is one that allows a polarisation which the ions on their ideal sites wouldn't, and may be only a dopant's off-centring. Shifts are from the nearest ideal sites, less the anions' mean shift. Their polarisation has no part from the electrons, and includes that of the atoms that move around a dopant or vacancy, which isn't ferroelectricity. Space groups hold within 0.012 Å, and coordinations are Hoppe's effective ones. A cell's framework is the bonds of the cations on Ti's sites, up to 1.3 times each one's mean length. The cell counts as its phase while it keeps most of the ideal framework's bonds, gains few others, and keeps roughly its shape, so it may be tilted, distorted, or rebuilt around a dopant.", "known_errors": ["Against measurements, where the first method is judged by marks that were set beforehand. In these checks alone, a cell with any polar distortion counts as having a 1/ε of 0, since none of the measured crystals is ferroelectric.", "1/ε of rutile, anatase, SnO₂ and GeO₂ at room temperature, in r²SCAN+rVV10, PBEsol and the LDA: 7 values are off by a mean 27%, 31% and 21%, or with signs −23%, −31% and −19% (mark 20%). That misses.", "1/ε of rutile, titanates and BaZrO₃ under 50 K, in r²SCAN+rVV10, PBEsol and the LDA: 6 values are off by a mean 32%, 49% and 31%, or with signs −27%, −49% and −2.7% (mark 20%). That misses.", "1/ε between undoped oxides or their axes, in r²SCAN+rVV10, PBEsol and the LDA: 20 changes are off by 23%, 24% and 26% of their mean size (mark 50%); the sign is right in 20, 20 and 20 of 20 (mark 80%). That passes. Scored again afterwards, with each polar cell's own permittivity: 20 changes are off by 24%, 26% and 26% of their mean size; the sign is right in 20, 19 and 20 of 20.", "1/ε with doping or alloying, in rutile, perovskites and MgO, where Al in rutile has only a sign, in r²SCAN+rVV10, PBEsol and the LDA: 7 changes are off by 132%, 122% and 136% of their mean size (mark 50%); the sign is right in 8, 5 and 7 of 10 (mark 80%). That misses. Scored again afterwards, with each polar cell's own permittivity: 7 changes are off by 62%, 72% and 63% of their mean size; the sign is right in 8, 6 and 7 of 10.", "SrTiO₃'s permittivity between ±1 MV/cm at room temperature, from a fit that is probably extrapolated, and which of two directions in rutile a field lowers more, in r²SCAN+rVV10, PBEsol and the LDA: 1 value is off by 39%, 54% and 17%, or with signs 39%, 54% and 17% (mark 30%); the sign is right in 1, 1 and 1 of 1 (mark 100%). That misses.", "Undoped oxides' soft modes at room temperature, in r²SCAN+rVV10, PBEsol and the LDA: 11 values are off by a mean 17%, 27% and 15%, or with signs −14%, −27% and −9% (mark 15%). That misses.", "Undoped oxides' lattice constants at room temperature, in r²SCAN+rVV10, PBEsol and the LDA: 12 values are off by a mean 0.2%, 0.3% and 1.2%, or with signs −0.2%, −0.3% and −1.2% (mark 0.5%). That passes.", "Undoped oxides' optical permittivity, which for the first method is PBEsol's on its structure, in r²SCAN+rVV10, PBEsol and the LDA: 7 values are off by a mean 15%, 16% and 15%, or with signs 15%, 16% and 15% (mark 10%). That misses.", "Undoped oxides' gaps, mostly optical ones, in HSE06, the dielectric-dependent hybrid, r²SCAN+rVV10, PBEsol and the LDA: 18 values are off by a mean 8%, 6%, 29%, 42% and 40%, or with signs −2.6%, 3.0%, −29%, −42% and −40% (mark 10%); 11 changes are off by 38%, 20%, 38%, 48% and 43% of their mean size (mark 50%); the sign is right in 10, 11, 10, 9 and 10 of 11 (mark 80%). That passes.", "Undoped rutile TiO₂ is much too soft here. Its permittivity in r²SCAN+rVV10 is about 270 along a and 440 along c, against a measured 90 and 167 at room temperature, and 115 and 251 at 4 K (Samara and Peercy). So it probably turns polar too readily with strain or dopants. In PBEsol even the stress-free crystal distorts, by its vibration at (½, ½, ¼), which the real one doesn't.", "A ferroelectric cell's permittivity is that of one frozen domain. So a dopant or strain that makes it more polar can lower it here, and yet raise it at room temperature, by bringing the Curie point nearer. No such permittivity has a check against measurements.", "A finer k-mesh moved a soft mode's force constant by up to 0.1 eV/Å² in rutile, anatase and SrTiO₃, which is about 3% of a permittivity of 100, and 30% of one of 1,000. Equivalent axes can differ by as much. Four cases were repeated whole on finer meshes, which moved their gaps by under 1%.", "In the first 63 repeats in Quantum ESPRESSO, with other potentials, PBEsol's 1/ε differed by a median 3%. Soft crystals differed more: KTaO₃'s permittivity was about 330 here and 2,500 there, and BaO's 109 and 75.", "A doped cell is one arrangement, and not an average over them. So the arrangement, and the cell's shape, can decide the sign of a change, and of a trend with the share.", "The learned potential slightly favours polar forms. Of the first 135 cells that were searched again from another seed, two ended lower, by 1 and 4 meV per formula unit. "], "doubts": ["Some of these results are doubtful; see the notes after them."], "static_permittivity_along_a_b_c": {"r²SCAN+rVV10": [99.7, 89.9, 196], "PBEsol": [114, 104, 303], "LDA": [92.4, 81.3, 167]}, "mean_static_permittivity": {"r²SCAN+rVV10": 129, "PBEsol": 174, "LDA": 113}, "principal_static_permittivities": {"r²SCAN+rVV10": [89.1, 99.5, 197], "PBEsol": [101, 114, 307], "LDA": [79.5, 93.0, 168]}, "optical_permittivity_along_a_b_c": {"PBEsol on the r²SCAN+rVV10 structure": [6.72, 6.63, 7.82], "PBEsol": [6.67, 6.6, 7.8], "LDA": [6.82, 6.74, 7.88]}, "along c (the most polarisable axis in PBEsol)": {"static_permittivity's_numerical_range": {"r²SCAN+rVV10": [184, 210], "PBEsol": [273, 344], "LDA": [159, 175]}, "permittivity_between_fields_of_±1_MV_per_cm": {"r²SCAN+rVV10": 170, "PBEsol": 219, "LDA": 153}, "polarisation_gained_in_each_field_uC_per_cm2": {"r²SCAN+rVV10": [15.07, 14.78], "PBEsol": [18.02, 20.57], "LDA": [13.13, 13.74]}, "energy_stored_in_each_field_J_per_cm3": {"r²SCAN+rVV10": [7.13, 6.91], "PBEsol": [7.93, 8.87], "LDA": [6.26, 6.6]}}, "soft_mode_along_a_b_c_per_cm": {"r²SCAN+rVV10": [162, 84, 78], "PBEsol": [86, 79, 63], "LDA": [168, 176, 90]}, "its_share_of_the_ions'_permittivity": {"r²SCAN+rVV10": [0.41, 0.1, 0.32], "PBEsol": [0.12, 0.14, 0.48], "LDA": [0.49, 0.19, 0.21]}, "the_cell's_lowest_and_highest_optical_vibration_per_cm": {"PBEsol": [63, 3232]}, "gap_eV": {"r²SCAN+rVV10": 2.36, "PBEsol": 2.0, "LDA": 1.96, "HSE06": 3.56, "dielectric-dependent hybrid": 3.29}, "dielectric-dependent_hybrid's_share_of_exact_exchange": 0.142, "space_group": {"r²SCAN+rVV10": "P1, with a polar distortion", "PBEsol": "P1, with a polar distortion", "LDA": "P1, with a polar distortion"}, "a_b_c_A": {"r²SCAN+rVV10": [4.646, 4.587, 2.94], "PBEsol": [4.651, 4.596, 2.931], "LDA": [4.607, 4.55, 2.91]}, "angles_deg": {"r²SCAN+rVV10": [89.8, 90.2, 89.8], "PBEsol": [89.8, 90.2, 89.8], "LDA": [89.8, 90.3, 89.8]}, "volume_per_formula_unit_A3": {"r²SCAN+rVV10": 31.33, "PBEsol": 31.33, "LDA": 30.49}, "mean_polar_shift_of_Ti_along_a_b_c_A": {"r²SCAN+rVV10": [0.019, 0.001, 0.032], "PBEsol": [0.02, 0.0, 0.041], "LDA": [0.021, 0.005, 0.037]}, "polarisation_of_the_ions'_shifts_by_formal_charges_uC_per_cm2": {"r²SCAN+rVV10": 14.8, "PBEsol": 15.2, "LDA": 15.5}, "what_explains_them_in_r²SCAN+rVV10": {"by_element": {"Ti": {"mean_bond_A": 1.946, "shortest_bond_A": 1.798, "coordination": 5.7, "largest_shift_A": 0.24, "mean_PBEsol_born_charge_along_a_b_c_e": [5.98, 5.82, 7.11]}, "Be": {"mean_bond_A": 1.636, "shortest_bond_A": 1.574, "coordination": 3.8, "largest_shift_A": 1.62, "mean_PBEsol_born_charge_along_a_b_c_e": [1.82, 2.44, 2.21]}, "O": {"largest_shift_A": 0.28, "mean_PBEsol_born_charge_along_a_b_c_e": [-2.91, -2.85, -3.44]}, "H": {"mean_bond_A": 0.982, "shortest_bond_A": 0.978, "coordination": 1.0, "largest_shift_A": 0.91, "mean_PBEsol_born_charge_along_a_b_c_e": [0.78, 0.69, 0.67]}}, "framework's_bonds": {"ideal": 96, "lost": 3, "new": 1}, "valence_edge": {"over_the_mean_potential_at_the_oxygen_cores_eV": 122.68, "elements'_shares": {"O": 0.97}}, "conduction_edge": {"over_the_mean_potential_at_the_oxygen_cores_eV": 125.04, "elements'_shares": {"Ti": 0.95, "O": 0.05}}}, "changes": {"from": "rutile TiO₂, stress-free", "1000 over the mean static permittivity": {"r²SCAN+rVV10": 4.7, "PBEsol": 3.7, "LDA": 4.7, "methods_agree_on_the_sign": "yes"}, "the permittivity between fields of ±1 MV/cm along the most polarisable axis": {"r²SCAN+rVV10": -134.0, "PBEsol": -196.0, "LDA": -119.0, "methods_agree_on_the_sign": "yes"}, "the gap, in eV": {"r²SCAN+rVV10": 0.15, "PBEsol": 0.13, "LDA": 0.12, "HSE06": 0.16, "dielectric-dependent hybrid": 0.29, "methods_agree_on_the_sign": "yes"}}, "r²SCAN+rVV10_structure": {"cell_A": [[4.646, 4.605, 5.879], [4.665, 4.588, -5.881], [-4.627, 4.569, -5.866]], "fractional_positions": {"Ti": "0.1240 0.3606 0.0125; 0.0012 0.9954 0.9880; 0.3794 0.1204 0.0046; 0.1225 0.8693 0.4906; 0.0086 0.4956 0.5186; 0.3870 0.6234 0.5027; 0.2706 0.2547 0.5083; 0.6487 0.3508 0.5041; 0.5071 0.9991 0.5051; 0.2585 0.7346 0.0160; 0.6256 0.8640 0.0047; 0.4919 0.4964 0.9931; 0.8742 0.6255 0.9952; 0.7486 0.2415 0.0034; 0.7403 0.7427 0.4949", "Be": "0.9040 0.2926 0.3630", "O": "0.0909 0.0988 0.5153; 0.2306 0.2766 0.7016; 0.4721 0.0240 0.7018; 0.0101 0.4430 0.3080; 0.1045 0.5856 0.0151; 0.2687 0.2104 0.3101; 0.1549 0.1468 0.0014; 0.3543 0.3391 0.0117; 0.6031 0.0923 0.0096; 0.0385 0.9544 0.8201; 0.2782 0.7187 0.8096; 0.1482 0.6519 0.4949; 0.3491 0.8379 0.5114; 0.5220 0.4646 0.8030; 0.2301 0.7727 0.2046; 0.3991 0.4028 0.4939; 0.6040 0.5867 0.5090; 0.7813 0.2150 0.8066; 0.4819 0.5202 0.2014; 0.6332 0.1505 0.4995; 0.8546 0.3477 0.4936; 0.7356 0.2940 0.1870; 0.9764 0.0274 0.2034; 0.7257 0.7736 0.6991; 0.9760 0.5167 0.7018; 0.5249 0.9630 0.3094; 0.4052 0.8987 0.0039; 0.7794 0.7185 0.3098; 0.6501 0.6546 0.9951; 0.8549 0.8377 0.0109; 0.8994 0.4031 0.9902; 0.9074 0.8794 0.5159", "H": "0.1042 0.0503 0.6477; 0.9094 0.9266 0.5990"}}, "notes_on_the_results": {"doubts": ["The rutile cell is partly rebuilt, since its framework has 1 bond that the ideal phase lacks.", "In r²SCAN+rVV10, PBEsol and the LDA the cell is polar, so its permittivity may be a frozen ferroelectric's, and far from that at room temperature."]}, "run_times": ["a search with the learned potential PET-MAD, 2 runs (50 atoms): 545 to 607 s each on 16 vCPUs (AMD EPYC).", "a search with the learned potential PET-MAD, 2 runs (50 atoms): 516 to 547 s each on 32 vCPUs (AMD EPYC, Intel Xeon).", "PBEsol relaxation in VASP, 14 runs (50 atoms): 257 to 1,174 s each on 32 vCPUs (AMD EPYC, Intel Xeon).", "PBEsol forces on displaced atoms in VASP, 38 runs (50 atoms): 1,054 to 2,728 s each on 32 vCPUs (AMD EPYC, Intel Xeon).", "r²SCAN+rVV10 relaxation in VASP, 4 runs (50 atoms): 908 to 1,607 s each on 32 vCPUs (AMD EPYC, Intel Xeon).", "PBEsol permittivity and Born charges by perturbation theory in VASP, 3 runs (50 atoms): 2,891 to 3,210 s each on 32 vCPUs (AMD EPYC, Intel Xeon).", "r²SCAN+rVV10 forces on displaced atoms in VASP, 22 runs (50 atoms): 951 to 2,212 s each on 32 vCPUs (AMD EPYC).", "r²SCAN+rVV10 relaxation under constant forces in VASP, 4 runs (50 atoms): 1,378 to 2,662 s each on 32 vCPUs (AMD EPYC, Intel Xeon).", "r²SCAN+rVV10 levels on a fine mesh in VASP (50 atoms): 1,799 s on 32 vCPUs (AMD EPYC).", "PBEsol relaxation under constant forces in VASP, 3 runs (50 atoms): 636 to 1,292 s each on 32 vCPUs (AMD EPYC).", "PBEsol levels on a fine mesh in VASP, 3 runs (50 atoms): 871 to 1,139 s each on 32 vCPUs (AMD EPYC).", "LDA relaxation in VASP, 2 runs (50 atoms): 412 to 773 s each on 32 vCPUs (AMD EPYC).", "LDA forces on displaced atoms in VASP, 10 runs (50 atoms): 209 to 2,239 s each on 32 vCPUs (AMD EPYC, Intel Xeon).", "LDA permittivity and Born charges by perturbation theory in VASP (50 atoms): 3,078 s on 32 vCPUs (Intel Xeon).", "LDA relaxation under constant forces in VASP, 2 runs (50 atoms): 794 to 907 s each on 32 vCPUs (AMD EPYC).", "LDA levels on a fine mesh in VASP (50 atoms): 885 s on 32 vCPUs (AMD EPYC).", "HSE06 single point in VASP, 2 runs (50 atoms): 1,324 to 2,185 s each on 32 vCPUs (AMD EPYC, Intel Xeon).", "dielectric-dependent hybrid single point in VASP (50 atoms): 1,659 s on 32 vCPUs (AMD EPYC)."]}